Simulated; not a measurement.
{"material": "Fm-3m YP(100) on R-3m Bi(0001)", "family": "joints between two conductors", "design": {"substrate": "Bi", "film": "YP", "fit": 1}, "method": "One abrupt interface between two stoichiometric slabs in vacuum, at 0 K, with the film strained to the substrate. Indices are on the axes of each space group's standard setting. Each crystal was relaxed beforehand in r²SCAN+rVV10 in VASP. The learned potential PET-MAD ranked its faces and endings, and with D3 chose the arrangement, and but for magnetic metals and some other magnets set the film's thinning and inner displacements and each slab's far face, which DFT holds as they are. r²SCAN+rVV10 in our DFT code (PAW, 480 eV, dipole correction) relaxed up to 6 Å on each side of the interface, and the same atoms of each slab alone, for up to three pairs of endings. The values are those of the pair with the highest work of separation less the cost of its two cuts, which is the potential's less what the bare slabs gain in DFT.", "check_against_measurements": {"summary": "The works were compared with published values for 30 pairs. The 6 pairs of solid elements, whose values rest on estimated surface energies, were 0.27 J/m² off (root mean square), but the 24 of a metal on a carbide, nitride or boride, mostly measured as liquid drops and then raised by 28% (the median by which the solid metals' calculated surface energies exceed their liquids' measured surface tensions), were 1.3 J/m² too high on average, and their differences hardly beat predicting none (1.15 against 1.26 J/m²). The work functions of 41 faces, nearly all of elements, were 0.31 eV off, and 0.11 eV too low on average. Works between other compounds, and the distance, are unchecked. About a fifth of the library was added after this comparison: most of its magnets, ordered alloys and semimetals, every crystal of over 24 atoms, and those with Pr, Nd or a noble gas.", "properties": {"work of separation": {"bar": "missed, with an error in a change of 1.18 J/m², against a bar of 0.45 and 1.44 for predicting no change", "least_change_taken_as_resolved": "1.45 J/m²"}, "contact potential": {"bar": "missed, with an error in a change of 0.41 eV, against a bar of 0.30 and 0.82 for predicting no change", "least_change_taken_as_resolved": "0.45 eV"}}}, "warnings": ["Nothing tests how far the two crystals would react in time, or whether this interface could be grown. Other faces, endings or oxygen contents can give very different values."], "caution": "Some of these results are doubtful; see the notes after them.", "substrate": {"formula": "Bi", "space_group": "R-3m", "lattice_lengths_A": [4.524, 4.524, 12.052], "face": "(0001)", "cells_in_the_ending": 1, "outer_planes_before_relaxing": "Bi, Bi at 1.6 Å", "bare_work_function_eV": 4.14}, "film": {"formula": "YP", "space_group": "Fm-3m", "lattice_lengths_A": [5.67, 5.67, 5.67], "face": "(100)", "cells_in_the_ending": 1, "outer_planes_before_relaxing": "YP, YP at 2.8 Å", "on_the_relaxed_bare_face": "each element's outermost atom lies at a depth of 0.0 Å for P and 0.1 Å for Y", "note": "The lattice lengths are the unstrained crystal's, and the bare levels the strained film's.", "bare_work_function_eV": 4.02}, "fit": "8 cells of YP(100) on 7 of Bi(0001), with [01-1] along [10-10], in 124.1 Å² and 122 atoms; the film is strained by −1.3% and −2.3% in the plane and +0.5% along its normal", "values": {"work_of_separation_J_per_m2": 0.53, "shortest_distance_across_A": 3.29, "contact_potential_eV": -0.12}, "standard_errors": {}, "definitions": {"work_of_separation_J_per_m2": "The energy to part the interface into two relaxed slabs, with the film still strained.", "shortest_distance_across_A": "The shortest distance between an atom of the substrate and one of the film.", "contact_potential_eV": "The film's work function less the substrate's, on the bare faces that join."}, "search": ["the learned potential PET-MAD, with D3's dispersion, relaxed 32 placings, and has a work of separation of 0.61 J/m² for this one", "Bi ends, before relaxing and in one cell of its face, in Bi, Bi at 1.6 Å", "YP ends, before relaxing and in one cell of its face, in YP, YP at 2.8 Å"], "other_endings": [], "bonding": "shortest distance across 3.29 Å (Y–Bi, the film's atom first); contacts within 1.17 times their covalent radii and 0.7 Å of both atoms' shortest: Y–Bi 6.4 per nm² at 3.29–3.70 Å", "structure": {"cell_A": [[0.0, 7.835, 0.0], [-15.833, -3.918, 0.0], [0.0, 0.0, 38.4]], "symbols": "Bi Bi Bi Bi Bi Bi Bi Bi Bi Bi Bi Bi Bi Bi Bi Bi Bi Bi Bi Bi Bi Bi Bi Bi Bi Bi Bi Bi Bi Bi Bi Bi Bi Bi Bi Bi Bi Bi Bi Bi Bi Bi Y P Y P Y P Y P Y P Y P Y P Y P Y P Y P Y P Y P Y P Y P Y P Y P Y P Y P Y P Y P Y P Y P Y P Y P Y P Y P Y P Y P Y P Y P Y P Y P Y P Y P Y P Y P Y P Y P Y P Y P", "substrate_atoms": 42, "positions_from_the_learned_potential_A": [[-13.58, 2.62, 7.04], [-11.32, 3.92, 8.64], [-11.31, 1.3, 11.19], [-13.58, 2.61, 12.78], [-9.06, -0.04, 15.24], [-11.28, 1.31, 16.85], [-9.05, 2.62, 7.04], [-6.79, 3.92, 8.64], [-6.79, 1.3, 11.19], [-9.05, 2.61, 12.78], [-4.54, -0.04, 15.2], [-6.78, 1.27, 16.8], [-11.32, -1.3, 7.04], [-9.05, 0.01, 8.64], [-9.05, 5.22, 11.19], [-11.31, -1.3, 12.78], [-6.78, 3.88, 15.24], [-9.07, 5.19, 16.8], [-4.53, 2.62, 7.04], [-2.27, 3.92, 8.64], [-2.26, 1.3, 11.19], [-4.53, 2.62, 12.78], [-0.0, 7.79, 15.18], [-2.26, 1.22, 16.77], [-6.79, -1.3, 7.04], [-4.53, 0.01, 8.64], [-4.53, 5.22, 11.19], [-6.79, -1.31, 12.78], [-2.26, 3.88, 15.31], [-4.56, 5.24, 16.86], [-0.01, 2.62, 7.04], [-13.58, 0.01, 8.64], [-13.57, -2.61, 11.19], [-0.0, 2.62, 12.79], [-11.3, 3.88, 15.2], [-13.58, -2.69, 16.77], [-2.27, 6.53, 7.04], [-0.01, 0.01, 8.64], [-0.0, 5.22, 11.19], [-2.27, 6.53, 12.78], [-13.58, -0.04, 15.3], [-15.83, 1.34, 16.89], [-2.02, 1.15, 31.24], [-4.0, 3.1, 31.36], [-4.0, 3.1, 28.5], [-2.03, 1.14, 28.47], [-2.02, 1.14, 25.64], [-4.0, 3.1, 25.64], [-4.01, 3.1, 22.79], [-2.03, 1.15, 22.83], [-2.02, 1.14, 20.04], [-4.0, 3.1, 19.95], [-2.02, 5.06, 31.24], [-4.0, -0.81, 31.36], [-4.0, -0.82, 28.5], [-2.03, 5.06, 28.47], [-2.02, 5.06, 25.64], [-4.0, -0.82, 25.64], [-4.0, -0.82, 22.79], [-2.03, 5.06, 22.8], [-2.02, 5.06, 20.01], [-4.0, -0.81, 19.97], [-5.98, 1.15, 31.24], [-7.96, 3.1, 31.36], [-7.96, 3.1, 28.5], [-5.98, 1.14, 28.47], [-5.98, 1.14, 25.64], [-7.96, 3.1, 25.64], [-7.96, 3.1, 22.78], [-5.99, 1.14, 22.82], [-5.98, 1.14, 20.02], [-7.97, 3.1, 19.95], [-5.98, 5.06, 31.24], [-7.96, -0.81, 31.36], [-7.96, -0.82, 28.5], [-5.98, 5.06, 28.47], [-5.98, 5.06, 25.64], [-7.96, -0.82, 25.64], [-7.96, -0.82, 22.78], [-5.98, 5.06, 22.8], [-5.98, 5.06, 20.0], [-7.96, -0.81, 19.95], [-9.94, 1.15, 31.24], [-11.92, 3.1, 31.36], [-11.92, 3.1, 28.5], [-9.94, 1.14, 28.47], [-9.94, 1.14, 25.64], [-11.92, 3.1, 25.64], [-11.92, 3.1, 22.79], [-9.94, 1.14, 22.8], [-9.95, 1.14, 20.0], [-11.93, 3.11, 19.97], [-9.94, 5.06, 31.24], [-11.92, -0.81, 31.36], [-11.92, -0.82, 28.5], [-9.94, 5.06, 28.47], [-9.94, 5.06, 25.64], [-11.92, -0.82, 25.64], [-11.92, -0.82, 22.79], [-9.94, 5.06, 22.81], [-9.94, 5.06, 20.02], [-11.92, -0.82, 19.95], [-13.9, 1.15, 31.24], [-0.04, 7.02, 31.36], [-0.04, 7.02, 28.5], [-13.9, 1.14, 28.47], [-13.9, 1.14, 25.64], [-0.04, 7.02, 25.64], [-0.05, 7.02, 22.79], [-13.9, 1.14, 22.8], [-13.91, 1.14, 20.01], [-0.05, 7.04, 19.98], [-13.9, -2.77, 31.24], [-0.04, 3.1, 31.36], [-0.04, 3.1, 28.5], [-13.9, -2.77, 28.47], [-13.9, -2.78, 25.64], [-0.04, 3.1, 25.64], [-0.05, 3.1, 22.79], [-13.9, -2.77, 22.83], [-13.9, -2.77, 20.04], [-0.05, 3.09, 19.95]], "relaxed_positions_A": [[-13.58, 2.62, 7.04], [-11.32, 3.92, 8.64], [-11.31, 1.3, 11.19], [-13.57, 2.6, 12.79], [-9.06, -0.05, 15.21], [-11.3, 1.3, 16.87], [-9.05, 2.62, 7.04], [-6.79, 3.92, 8.64], [-6.79, 1.3, 11.19], [-9.05, 2.61, 12.79], [-4.54, -0.05, 15.18], [-6.8, 1.26, 16.79], [-11.32, -1.3, 7.04], [-9.05, 0.01, 8.64], [-9.05, 5.22, 11.19], [-11.32, -1.31, 12.8], [-6.78, 3.88, 15.22], [-9.05, 5.18, 16.8], [-4.53, 2.62, 7.04], [-2.27, 3.92, 8.64], [-2.26, 1.3, 11.19], [-4.52, 2.61, 12.8], [-0.0, 7.78, 15.18], [-2.27, 1.23, 16.76], [-6.79, -1.3, 7.04], [-4.53, 0.01, 8.64], [-4.53, 5.22, 11.19], [-6.8, -1.31, 12.79], [-2.26, 3.89, 15.29], [-4.54, 5.22, 16.88], [-0.01, 2.62, 7.04], [-13.58, 0.01, 8.64], [-13.57, -2.61, 11.19], [-0.01, 2.61, 12.8], [-11.3, 3.86, 15.18], [-13.57, -2.69, 16.76], [-2.27, 6.53, 7.04], [-0.01, 0.01, 8.64], [-0.0, 5.22, 11.19], [-2.27, 6.52, 12.79], [-13.58, -0.03, 15.28], [-15.83, 1.33, 16.93], [-2.03, 1.14, 31.25], [-4.0, 3.1, 31.37], [-4.01, 3.1, 28.51], [-2.03, 1.14, 28.48], [-2.02, 1.14, 25.66], [-4.0, 3.1, 25.66], [-4.01, 3.1, 22.8], [-2.03, 1.14, 22.83], [-2.02, 1.14, 20.04], [-4.0, 3.1, 19.91], [-2.03, 5.06, 31.25], [-4.0, -0.82, 31.37], [-4.01, -0.82, 28.51], [-2.03, 5.06, 28.48], [-2.02, 5.06, 25.66], [-4.0, -0.82, 25.66], [-4.0, -0.82, 22.8], [-2.02, 5.06, 22.8], [-2.02, 5.06, 20.02], [-4.0, -0.81, 19.92], [-5.98, 1.14, 31.25], [-7.96, 3.1, 31.37], [-7.96, 3.1, 28.51], [-5.99, 1.14, 28.48], [-5.98, 1.14, 25.66], [-7.96, 3.1, 25.66], [-7.96, 3.1, 22.8], [-5.98, 1.14, 22.82], [-5.98, 1.14, 20.02], [-7.96, 3.1, 19.91], [-5.98, 5.06, 31.25], [-7.96, -0.82, 31.37], [-7.96, -0.82, 28.51], [-5.99, 5.06, 28.48], [-5.98, 5.06, 25.66], [-7.96, -0.82, 25.66], [-7.96, -0.82, 22.8], [-5.98, 5.06, 22.81], [-5.98, 5.06, 20.02], [-7.96, -0.82, 19.91], [-9.94, 1.14, 31.25], [-11.92, 3.1, 31.37], [-11.92, 3.1, 28.51], [-9.94, 1.14, 28.48], [-9.94, 1.14, 25.66], [-11.92, 3.1, 25.66], [-11.92, 3.1, 22.8], [-9.94, 1.14, 22.81], [-9.94, 1.14, 20.02], [-11.93, 3.1, 19.92], [-9.94, 5.06, 31.25], [-11.92, -0.82, 31.37], [-11.92, -0.82, 28.51], [-9.94, 5.06, 28.48], [-9.94, 5.06, 25.66], [-11.92, -0.82, 25.66], [-11.92, -0.82, 22.8], [-9.94, 5.06, 22.81], [-9.94, 5.06, 20.02], [-11.92, -0.82, 19.91], [-13.9, 1.14, 31.25], [-0.05, 7.02, 31.37], [-0.05, 7.02, 28.51], [-13.9, 1.14, 28.48], [-13.9, 1.14, 25.66], [-0.05, 7.02, 25.66], [-0.05, 7.02, 22.81], [-13.9, 1.14, 22.8], [-13.9, 1.14, 20.02], [-0.05, 7.03, 19.93], [-13.9, -2.77, 31.25], [-0.05, 3.1, 31.37], [-0.05, 3.1, 28.51], [-13.9, -2.78, 28.48], [-13.9, -2.78, 25.66], [-0.05, 3.1, 25.66], [-0.05, 3.1, 22.8], [-13.9, -2.78, 22.82], [-13.9, -2.77, 20.04], [-0.05, 3.1, 19.91]], "largest_force_eV_per_A": 0.011}, "notes_on_the_results": {"warnings": ["Bi has few states at its Fermi level, which its faces, strain or doping can therefore move, and it's calculated without spin–orbit coupling.", "YP has few states at its Fermi level, which its faces, strain or doping can therefore move, and it's calculated without spin–orbit coupling."]}, "run_times": ["structure search with the learned potential PET-MAD and D3 (122 atoms): 94 s on 16 vCPUs (AMD EPYC).", "r²SCAN+rVV10 relaxation of a slab in our DFT code, 3 runs (42 to 122 atoms): 59 to 352 s each on 16 vCPUs (Intel Xeon).", "r²SCAN+rVV10 single point of a slab in our DFT code (122 atoms): 438 s on 60 vCPUs (Intel Xeon).", "r²SCAN+rVV10 single point of a slab in our DFT code, 2 runs (42 to 80 atoms): 134 to 315 s each on 16 vCPUs (Intel Xeon)."]}